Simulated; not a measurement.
{"formula": "Sb2AsS2", "space_group": "C2/m", "property": "point defect", "of": {"defect": "S vacancy", "site": ["S", "4i", 0.3996, 0, 0.0747]}, "method": {"name": "DD-RSH-CAM supercell at one k-point, with the atoms held where r²SCAN+rVV10 left them after a search in PBEsol, and corrected for its size", "program": "VASP 6.6.1, with our DFT code for the band gap and the permittivities, our DFT code for the step to the valence-band top, and pydefect 0.10.1 for the correction", "known_error": "Seven anion vacancies' levels were 0.2 eV from measured ones on average. Any check of this hybrid's levels against measurement, here or in the notes, used r²SCAN's step from the supercell's highest filled level to the valence-band top. None was repeated with the hybrid's own step, which is used here. That step is calculated in our DFT code, and is taken to be the same in VASP."}, "notes": ["Charges from +2 to −2 were calculated, in a supercell of 50 atoms whose images lie 10.9 Å apart. There, at one mean-value k-point, away from Γ, VASP relaxed 15 defect structures with PBEsol, and then, with r²SCAN+rVV10, the best at each charge that the defect held. A relaxation stops, often at its first step in the second functional, once it is predicted to gain under 4 meV more in the first or 8 meV in the second, and that gain is counted. One that runs out of steps may have up to 50 meV left. The size correction (after Kumagai and Oba) uses a static permittivity of 15 to over 200 by axis. Of two sites it is on the one that is lowest at a charge of 0, by 0.18 eV in PBEsol. Its other charges were started only there, and on another site its levels may differ."], "caution": "The crystal's structure or ground state is in some doubt; see the notes after the results.", "values": {"host_band_gap_eV": 0.55, "stable_charges": [0], "transition_levels": []}, "structure": {"cell": {"a": 10.886, "b": 3.95, "c": 12.747, "beta": 116.44}, "sites": [["Sb", "4i", 0.0499, 0, 0.3301], ["Sb", "4i", 0.1909, 0, 0.1011], ["As", "4i", 0.3949, 0, 0.5117], ["S", "4i", 0.2037, 0, 0.7369], ["S", "4i", 0.3996, 0, 0.0747]], "relaxed_in": "r²SCAN+rVV10", "starting_structure": "a measured one from the Crystallography Open Database"}, "ground_state": {"method": "r²SCAN+rVV10", "program": "our DFT code", "energy_above_hull_meV_per_atom": 0, "magnetic_order": "none"}, "notes_on_the_results": {"notes": ["VASP then ran DD-RSH-CAM on three of the defect's structures and on the perfect cell, with the atoms held. Those are the states that were stable in r²SCAN or might become so, and the hybrid hasn't tested any other charge. The valence-band top is the perfect cell's highest level, moved by DD-RSH-CAM's own step from its k-point to the true top, and the gap of 0.5 eV is DD-RSH-CAM's by our DFT code. These values leave out spin–orbit coupling, which narrows the ground state's gap by 0.03 eV. The step from the perfect cell's highest filled level to the valence-band top is 0.45 eV, by two DD-RSH-CAM runs in our DFT code on r²SCAN+rVV10's structures: the perfect supercell at its one k-point, and the crystal's own cell on a k-mesh. Having only one k-point shifts that level, usually downwards through the exact exchange, and counting the step from it cancels that error. DD-RSH-CAM's share of exact exchange falls from 100% at short range to 7% at long range, which is the inverse of the crystal's electronic permittivity, and is half way between at 0.4 Å.", "The defect is neutral at every Fermi level, with no level found in the gap. No positive state was found to be stable in the gap (though the crossing (+2/0) lies only 0.01 eV inside the valence band). No negative state was found to be stable in the gap.", "Counting from the valence-band top, the study from r²SCAN+rVV10's energies, in HSE06's gap of 0.6 eV, has no level in the gap.", "At a charge of 0, its 3 nearest Sb (at first 2.44 to 2.82 Å away) move by up to 0.2 Å outwards and 0.3 Å inwards.", "The remaining notes are on the crystal's structure and ground state.", "In r²SCAN+rVV10, a gap as narrow as this crystal's is often half the real one, or less."]}, "run_times": {"this_property": ["Our DFT code, r²SCAN DFPT permittivity and Born charges with their ground state (10 atoms, 180 k-points, 288-point k-mesh for the field's response in a reduced basis): 6.2 min on 16 vCPUs (Intel Xeon).", "Our DFT code, RPA@r²SCAN dielectric matrix at one q-point with its ground state (10 atoms, 3 k-points, 1,024 empty bands, 150 eV screening cutoff): 18 s on 16 vCPUs (AMD EPYC).", "Our DFT code, DD-RSH-CAM single point (10 atoms, 100 k-points): 65 min on 16 vCPUs (Intel Xeon).", "Our DFT code, DD-RSH-CAM's screened stand-in single point with band energies (10 atoms, 100 k-points, bands at 3 k-points): 2.1 h on 16 vCPUs (Intel Xeon).", "Our DFT code, r²SCAN single point, 2 runs (10 atoms): 4 s (36 k-points) and 11 s (180 k-points) on 4 vCPUs (AMD EPYC).", "Our DFT code, r²SCAN single point with band energies (10 atoms, 120 k-points, bands at 169 k-points): 8 s on 16 vCPUs (AMD EPYC).", "Our DFT code, r²SCAN single point with band energies, 4 runs (10 atoms): from 10 s (120 k-points, bands at 10 k-points) to 22 s (108 k-points, bands at 4 k-points) on 4 vCPUs, summing to 54 s.", "Our DFT code, HSE06 single point with band energies (10 atoms, 100 k-points, bands at 3 k-points): 41 min on 16 vCPUs (AMD EPYC).", "Our DFT code, r²SCAN DFPT Γ-point phonons, permittivity and Born charges with their ground state (10 atoms, 180 k-points, 288-point k-mesh for the field's response in a reduced basis): 28 min on 16 vCPUs (AMD EPYC).", "Our DFT code, r²SCAN DFPT Γ-point phonons with their ground state (10 atoms, 735 k-points): 35 min on 16 vCPUs (AMD EPYC).", "pydefect, finite-size charge corrections, 15 runs: 2 to 4 s each on 4 vCPUs (Intel Xeon), summing to 36 s.", "Our DFT code, DD-RSH-CAM single point of the perfect supercell for the step to the valence-band top (50 atoms, 1 k-point): 46 s on 16 vCPUs (Intel Xeon).", "Our DFT code, DD-RSH-CAM single point with band edges for the step to the valence-band top (10 atoms, 105 k-points): 79 s on 16 vCPUs (Intel Xeon).", "Its runs, timed or not, include those on the perfect crystal, and the semilocal search for the defect's structures."]}}